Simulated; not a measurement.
{"formula": "Ta4Mo3Pt", "space_group": "Pmmm", "property": "relaxed structure and formation energy", "method": {"name": "r²SCAN", "program": "dft", "known_error": "On alloys and other crystals with few anions or none in our tests, it missed measured formation enthalpies by 0.05 eV per atom and volumes by 1.5% on average. Its competing phases and elements may have used any of our builds. Put on one zero, their energies agreed within 0.13 meV per atom in nine of ten, but about one magnetic run in fifty ended in another state."}, "notes": ["A learned potential took the relaxation's first steps, and DFT finished it. No distortion of lower symmetry was looked for, except any that an order of spins or orbitals brings, so the crystal may be unstable against one.", "The values with spin–orbit coupling rest on a further run, with no atom moved. All the others leave it out.", "The hull is built from a list of measured and predicted phases of these elements, in the same method. Most of those were relaxed by a learned potential and then loosely by DFT, which in a few left the potential's cell as it was.", "In our tests the cohesive energies of 22 transition metals missed by 0.4 eV per atom on average, and a compound carries its elements' errors in proportion.", "The states at the Fermi level are averaged over about 0.1 eV.", "A label such as Ta1 counts that element's sites, in the structure's order.", "The formation energy is relative to bcc Ta, bcc Mo and fcc Pt.", "Our list of phases has no other structure of this formula, so none was compared."], "values": {"formation_energy_eV_per_atom": -0.33, "energy_above_hull_meV_per_atom": 20, "cohesive_energy_eV_per_atom": 7.13, "band_gap_eV": 0.0, "states_at_fermi_level_per_eV_per_atom": 0.5, "unenhanced_sommerfeld_coefficient_mJ_per_K2_per_mol_of_atoms": 1.19, "density_g_per_cm3": 15.07, "volume_Å3_per_atom": 16.62, "magnetic_order": "none", "formation_energy_with_spin_orbit_eV_per_atom": -0.339, "band_gap_with_spin_orbit_eV": 0.0, "states_at_fermi_level_with_spin_orbit_per_eV_per_atom": 0.49, "dimensions_of_bonding": 3, "is_polar": false, "nearest_neighbours_Å": {"Ta–Mo": 2.72, "Ta–Pt": 2.79}, "neighbours": {"Ta1": "8 Mo (4 at 2.79 and 4 at 2.83 Å) and 6 Ta (4 at 3.16 and 2 at 3.26 Å)", "Ta2": "4 Mo at 2.72 Å, 4 Pt at 2.79 Å and 6 Ta (4 at 3.23 and 2 at 3.26 Å)", "Ta3": "6 Mo (2 at 2.73 and 4 at 2.80 Å), 2 Pt at 2.82 Å and 6 Ta (2 at 3.16, 2 at 3.23 and 2 at 3.26 Å)", "Mo1": "8 Ta (4 at 2.73 and 4 at 2.79 Å) and 6 Mo (4 at 3.24 and 2 at 3.26 Å)", "Mo2": "8 Ta (2 at 2.72, 4 at 2.80 and 2 at 2.83 Å), 2 Pt at 3.15 Å and 4 Mo (2 at 3.24 and 2 at 3.26 Å)", "Pt": "8 Ta (4 at 2.79 and 4 at 2.82 Å), 4 Mo at 3.15 Å and 2 Pt at 3.26 Å"}, "lowest_mixture_of_other_formulas": [{"formula": "Ta6Mo5Pt", "space_group": "Immm", "share_of_atoms": 0.9, "formation_energy_eV_per_atom": -0.313, "structure_is_from": "Alexandria"}, {"formula": "TaPt", "space_group": "P4/mmm", "share_of_atoms": 0.1, "formation_energy_eV_per_atom": -0.69, "structure_is_by_analogy": true}], "energy_above_that_mixture_meV_per_atom": 20}, "structure": {"cell": {"a": 3.257, "b": 4.539, "c": 8.993}, "sites": [["Ta", "1a", 0, 0, 0], ["Ta", "1c", 0, 0, 0.5], ["Ta", "2r", 0, 0.5, 0.2443], ["Mo", "1f", 0.5, 0.5, 0], ["Mo", "2s", 0.5, 0, 0.2571], ["Pt", "1h", 0.5, 0.5, 0.5]], "relaxed_in": "r²SCAN", "before_relaxation": {"source": "a calculated one from the Alexandria database", "space_group": "Pmmm", "cell": {"a": 3.268, "b": 4.565, "c": 9.039}, "sites": [["Ta", "1a", 0, 0, 0], ["Ta", "1c", 0, 0, 0.5], ["Ta", "2r", 0, 0.5, 0.2441], ["Mo", "1f", 0.5, 0.5, 0], ["Mo", "2s", 0.5, 0, 0.2565], ["Pt", "1h", 0.5, 0.5, 0.5]]}}, "notes_on_the_results": {"notes": ["No lower state came from starting with parallel or opposed spins."]}, "run_times": {"relaxation_and_ground_state": ["The learned potential PET-MAD, first guess at the structure, which DFT may not use (8 atoms): 10 s on 4 vCPUs (AMD EPYC).", "r²SCAN single point, 11 runs (8 atoms): from 8 s (240 k-points, light settings) to 27 s (240 k-points, spin-polarised, light settings) on 4 vCPUs (AMD EPYC), summing to 2.6 min.", "r²SCAN single point, 4 runs (16 atoms, spin-polarised, light settings): from 11 s (112 k-points) to 14 s (120 k-points) on 16 vCPUs (AMD EPYC), summing to 49 s.", "r²SCAN relaxation, 2 runs (8 atoms): 8 s (288 k-points, 6 steps) and 12 s (640 k-points, 4 steps) on 16 vCPUs (AMD EPYC).", "r²SCAN single point with band energies (8 atoms, 324 k-points, bands at 300 k-points): 9 s on 16 vCPUs (AMD EPYC).", "r²SCAN single point with density of states (8 atoms, 180 k-points, 1,440-point k-mesh for the density of states): 8 s on 16 vCPUs (AMD EPYC).", "r²SCAN+SOC single point with density of states (8 atoms, 180 k-points, 1,440-point k-mesh for the density of states): 29 s on 16 vCPUs (AMD EPYC).", "Together these used 42 vCPU-minutes."]}}